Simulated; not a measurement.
{"formula": "Ta2W3Mo2", "space_group": "C2/m", "property": "orbital make-up of the electronic states", "method": {"name": "r²SCAN, with Löwdin's projections of the states", "program": "our DFT code", "known_error": "In our tests on 61 crystals, our DFT code and VASP agreed within 0.05 eV on a centre and 1 point on a share nine times in ten, but another choice of orbitals often changes a share by 10 to 60% of itself, and typically moves a centre by 0.1 eV, or by 0.3 for an early metal's d and 0.7 for a metal's p."}, "notes": ["Our DFT code projects the states on free atoms' orbitals, made orthogonal by Löwdin's method, and our own script averages over energy, so counts and shares are approximate.", "A shell's centre is the mean energy of the middle 80% of its filled states, over all its element's atoms, and its marks are the means around their 10% and 90% points. Its count includes its share of the bonds, so a formally empty shell has one too.", "Energies are from the Fermi level, and states are counted down to −17 eV. A shell may have gaps between its marks, so its centre is a mean and needn't be a level. Weight in a distant band can pull a mark far out, and the centre too.", "Densities of states are of both spins, and are converged to about 5%, except beside narrow peaks and in dips. Those at the Fermi level are averaged over about 0.1 eV, so beside a steep edge they take in its tail.", "The rest of the states lies in shells that aren't named, such as most elements' outer s, or in no orbital, as between the atoms. Most metals' empty p shells aren't projected on, so their neighbours' counts and shares take in part of that weight.", "These states are calculated without spin–orbit coupling, which would split Ta 5d and W 5d."], "caution": "The crystal's structure or ground state is in some doubt; see the notes after the results.", "values": {"filled_shells": {"Ta 5d": {"electrons_per_atom": 4.0, "centre_eV": -2.46, "lower_mark_eV": -4.7, "upper_mark_eV": -0.7}, "W 5d": {"electrons_per_atom": 4.9, "centre_eV": -2.64, "lower_mark_eV": -4.7, "upper_mark_eV": -0.9}, "Mo 4d": {"electrons_per_atom": 5.2, "centre_eV": -2.57, "lower_mark_eV": -4.6, "upper_mark_eV": -1.0}}, "states_at_the_fermi_level_per_eV_per_atom": 0.44, "mean_states_per_eV_per_atom_in_ranges_from_the_fermi_level": {"−1.5 to 0 eV": 0.92, "−0.3 to 0 eV": 0.44, "0 to 0.3 eV": 0.41, "0 to 1.5 eV": 0.52}, "shares_at_the_fermi_level_percent": {"W 5d": 31, "Ta 5d": 27, "Mo 4d": 21, "the rest": 21}, "states_at_the_fermi_level_per_eV_per_atom_of_its_element": {"Ta 5d": 0.41, "W 5d": 0.31, "Mo 4d": 0.32}}, "structure": {"cell": {"a": 9.603, "b": 4.51, "c": 5.304, "beta": 96.07}, "sites": [["Ta", "4i", 0.4266, 0, 0.7181], ["W", "2a", 0, 0, 0], ["W", "4i", 0.2838, 0, 0.1482], ["Mo", "4i", 0.1413, 0, 0.5753]], "relaxed_in": "r²SCAN", "starting_structure": "a calculated one from the Alexandria database"}, "ground_state": {"method": "r²SCAN", "program": "our DFT code", "energy_above_hull_meV_per_atom": 33, "magnetic_order": "none"}, "notes_on_the_results": {"notes": ["Within 1.5 eV of the Fermi level the density of states, per eV and atom and averaged over about 0.1 eV, is highest (1.47) at −1.45 eV. Within 1.5 eV of the Fermi level it is lowest (0.39) at +0.35 eV.", "The remaining notes are on the crystal's structure and ground state.", "Another structure of this formula, one from Alexandria in space group R-3m, lies 21 meV per atom below the crystal."]}, "run_times": {"this_property": ["Our DFT code, r²SCAN single point with density of states (7 atoms, 567 k-points, 3,328-point k-mesh for the density of states): 52 s on 16 vCPUs (Intel Xeon)."]}}